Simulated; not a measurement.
{"formula": "LaIn2", "space_group": "P6/mmm", "property": "optical response and colour of a metal", "method": {"name": "r²SCAN", "program": "dft", "known_error": "In our tests on 21 metals, its reflectance near 633 nm missed the measured one by 4 percentage points in the median, but by 19 to 28 in copper, TiN and AuAl₂, and in an earlier test by 38 in VN."}, "notes": ["The spectrum is that of independent particles, without local fields or spin–orbit coupling. The free electrons' damping isn't calculated, but taken as 0.1 eV. The transitions between bands are smeared by 0.1 eV, and their lifetimes, which would smooth peaks and dips, are left out.", "A reflectance is a flat surface's at normal incidence, and the colour is that of its mirror reflection in daylight. They and ε are means over polarisations. The film is free-standing and has that mean ε, and the sunlight is AM1.5G. The sphere is far smaller than the wavelength, and a value for a range is a mean over photon energy. The dip is the lowest clear local minimum from 390 to 750 nm, and its place is only rough.", "r²SCAN misplaces the f levels of La, so the transitions from or to them are unreliable.", "The lowest plasmon is taken as the first energy at which ε₁ rises through zero with an ε₂ under 2, or under 5 if that zero is sharp. The strongest peak of energy loss can lie far higher. Over 8 eV ε₁ often grazes zero, so the plasmon can be many eV wide, and another zero could have counted. Its energy hasn't been tested against measurement."], "caution": "The crystal's structure or ground state is in some doubt; see the notes after the results.", "structure": {"cell": {"a": 4.985, "c": 3.945}, "sites": [["La", "1a", 0, 0, 0], ["In", "2d", "1/3", "2/3", 0.5]], "relaxed_in": "r²SCAN", "starting_structure": "a calculated one from the Alexandria database"}, "values": {"unscreened_plasma_energy_of_free_electrons_eV": 4.13, "least_unscreened_plasma_energy_over_polarisations_eV": 3.79, "polarisation_of_plasmon_and_onset": "along c", "lowest_plasmon_eV": 12.36, "interband_onset_eV": null, "reflectance_percent": {"450 nm": 51, "550 nm": 55, "633 nm": 60, "650 nm": 60}, "permittivity_at_633_nm": {"ε1": -5.0, "ε2": 20}, "dip_in_reflectance": {"wavelength_nm": 400, "reflectance_percent": 46}, "interband_ε2": {"0.5 eV": 28, "0.75 eV": 31, "1 eV": 28, "1.25 eV": 31, "1.5 eV": 33, "2 eV": 19, "3 eV": 13, "5 eV": 8.9}, "plasmonic_quality_−ε1/ε2_at_633_nm": 0.25, "colour_CIELAB": {"L*": 79, "a*": 2, "b*": 5, "C*": 5}, "sunlight_absorbed_by_an_opaque_piece_percent": 42, "daylight_through_a_10_nm_film_percent": 27, "width_of_hyperbolic_range_eV": 0.0, "absorption_of_a_small_sphere_in_water_um2_per_um3": {"400 to 700 nm": 17, "700 to 1350 nm": 4.5}, "mean_interband_ε2_from_800_to_2500_nm": 30}, "ground_state": {"method": "r²SCAN", "program": "dft", "energy_above_hull_meV_per_atom": 16, "magnetic_order": "none"}, "notes_on_the_results": {"notes": ["The free electrons' plasma energy is 4.13 eV (3.8 across c and 4.7 along c). The plasmon is given for light polarised along c, where the crystal conducts best. That polarisation's ε₁ first rises through zero at 1.09 eV, but with an ε₂ of 26 that is too damped to count as a plasmon. The lowest zero that is sharp, or has little loss, is the plasmon at 12.36 eV.", "Up to 8 eV, the mean ε₂ of the transitions between bands has a local peak of 33 at 1.5 eV. For light polarised along c, the ε₂ of the transitions between bands is already over 1 at 0.3 eV, the lowest energy that is looked at, so no onset is given. A clear window, in which it stays under 1 just above the plasmon, is looked for only where the plasmon lies under 5 eV.", "At 633 nm, by axis, ε is −0.80 + 21i across c and −14 + 18i along c. Depending on the polarisation, it reflects 55% across c and 69% along c, a contrast of 14 points.", "Between 0.5 and 5 eV, a small sphere of it in water absorbs with its most prominent peak at 4.48 eV, where its cross-section for each volume is 62 μm² per μm³ and ε is −2.3 + 4.8i for the polarisation that absorbs most. The sphere's plasmon needs ε₁ near −3.5 and a small ε₂.", "From 2.23 eV to 2.75 eV, ε₁ is negative for one polarisation and positive for another, and that is the widest of several such stretches. But to count as hyperbolic it has to be larger in size than ε₂ in both, and no such range is 0.05 eV wide. Within that stretch it comes nearest at 2.56 eV, where ε is 2.4 + 17i across c and −5.0 + 8.9i along c.", "The remaining notes are on the crystal's structure and ground state.", "The crystal lies 16 meV per atom above another structure of this formula, one from the Materials Project in space group Imma."]}, "run_times": {"this_property": ["r²SCAN single point with independent-particle optics (3 atoms, 891 k-points, 56 bands, k·p interpolation between the k-points): 30 s on 4 vCPUs (AMD EPYC)."]}}